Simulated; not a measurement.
{"material": "amorphous SiO₂/largely crystalline HfO₂ with an oxide layer of 50% Ta and 50% W, at 3.6×10¹⁴ cations/cm²", "family": "thinner and thicker dipole layers between amorphous silica and largely crystalline hafnia", "design": {"dopant": "W", "codopant": "Ta", "share": 50, "cations": 4}, "added_cations_1e14_per_cm2": {"Ta": 1.81, "W": 1.81}, "method": "Learned potentials made this structure. NEP89 quenched the two films, and PET-MAD relaxed them, and then, with every mass set to 25 u, melted the middle of the stack at 5000 K, held it at 3200 K for 4.5 ps, cooled it to 1400 K in 9 ps and then to 100 K, and relaxed it. r²SCAN at 500 eV (PAW, Γ point, dipole correction) then relaxed it for up to 12 steps, towards 0.12 eV/Å. Atoms tagged 0 stayed where the potentials put them, and those tagged 2 moved as one body. The undoped stacks' and crystalline oxides' values were calculated beforehand in the DFT code, with the same PAW files. A threshold shift is the vacuum step of a blank, which is the same stack with a layer of HfO₂, less this stack's. The blank's layer has as many cations as this one. What HSE06 adds to the blank is taken from a blank with eight. No cell was tested for whether bonds still join the silica to the hafnia.", "check_against_measurements": "At this dose the method failed its check. With La, Al and Y, mean shifts from the blank were 0.165 V off, where predicting no shift gives 0.166, though the three came out in the measured order. From the stack with no layer, which wasn't the check's zero, they were 0.05 V off. The measured values were interpolated or scaled from other doses, and the other elements and quantities are unchecked at this one. Measured with Ta alone, in other stacks: about +0.1 V from a cap of unknown dose (Sato et al., VLSI Symposium 2008). No measured shift was compared for W.", "limits": "There is no silicon channel, gate metal or fixed charge, and the layer was put at the interface by hand. The potentials have no explicit long-range electrostatics. PET-MAD's energies favour large dipoles more than r²SCAN's do, so it probably exaggerates differences between layers. The slab's free faces can set its gap. The melt's height is fixed by an assumed volume for each oxide, which the added thickness mostly repeats.", "note": "This is one small glass. Its step scatters from glass to glass by 0.6 to 1.2 V, depending on the layer, so only the mean of many is a prediction. A state's shares are as the DFT code divides it among the atoms, and another division would give other shares.", "zero_of_the_shifts": "The blank only adds HfO₂ to HfO₂, which should shift nothing, yet its vacuum step lies 0.21 ± 0.05 V from that of the stack with no layer, for an unknown cause. So the zero of these shifts is unsure by about that much, and those from the blank were mostly more negative than the measured ones. This layer's mean shift is negative from the blank and positive from the stack with no layer, so the calculation doesn't show which way it moves a threshold.", "threshold_shift_of_all_cells_V": {"mean": -0.165, "standard_error": 0.078, "cells": 126, "mean_from_the_stack_with_no_layer": 0.047}, "r2SCAN": {"vacuum_step_hafnia_less_silica_eV": 1.068, "slab_gap_eV": 1.985, "highest_filled_state_shares": {"Si": 0.0, "O": 0.95, "Hf": 0.05, "W": 0.0, "Ta": 0.0}, "lowest_empty_state_shares": {"Si": 0.47, "O": 0.53, "Hf": 0.0, "W": 0.0, "Ta": 0.0}, "threshold_shift_V": -2.389, "largest_force_left_eV_per_angstrom": 0.082, "dopants": {"Ta": {"effective_coordination_number": 6.26, "oxygen_bond_angstrom": 2.0, "share_of_its_oxygens_on_Si": 0.15, "share_of_its_oxygens_on_Hf": 0.85}, "W": {"effective_coordination_number": 5.09, "oxygen_bond_angstrom": 1.866, "share_of_its_oxygens_on_Si": 0.45, "share_of_its_oxygens_on_Hf": 0.45}}, "Si_O_Si_bridges": 42, "oxygens_on_one_Si": 11, "O_O_bonds": 0}, "structure_from_the_learned_potentials": {"cell_angstrom": [10.5, 10.5, 28.0], "elements": "Si Si O O O O Si Si O Si Si Si O O Si O O O O O Si Si Si O Si Si O O Si Si O Si O O O O O Si Si O O O O O O O O O O O Si O Si O O O Si O O O Si O O O O O O O O Si Si O O O O O Hf Hf Hf O O O Hf O O O O O Hf O Hf O Hf O O O O Hf O O Hf O Hf Hf Hf O O Hf Hf O Hf O O O O O Hf O O O O O Hf Hf Hf O Hf O Hf O O O O O O Hf O O O O O Hf O Hf O O O O O O O W O Ta W O O O Ta", "tags": "111011101000100000101010100111110001000011100110010010100101111001100101112111111212122221212121122212221112112222121112212121122211112222221121111111111111111", "positions_angstrom": [[0.877, 9.299, 14.505], [8.319, 0.747, 8.952], [1.79, 5.639, 9.396], [2.651, 1.291, 7.087], [4.524, 0.094, 14.643], [5.729, 2.436, 13.156], [2.984, 7.237, 13.955], [8.625, 1.405, 5.977], [8.459, 4.488, 16.434], [2.862, 2.906, 7.017], [1.826, 6.92, 8.37], [10.411, 3.842, 5.928], [7.518, 8.212, 10.131], [6.499, 3.457, 7.251], [7.624, 4.631, 7.295], [4.256, 3.054, 6.096], [7.015, 5.874, 6.471], [8.949, 10.359, 5.555], [2.496, 6.312, 15.181], [7.37, 8.236, 5.429], [7.143, 3.069, 12.747], [3.783, 0.12, 7.124], [2.859, 4.448, 9.819], [3.461, 9.398, 6.093], [7.34, 7.241, 11.474], [7.291, 8.768, 8.635], [8.755, 1.414, 7.621], [10.087, 3.286, 14.669], [9.6, 2.178, 11.375], [8.116, 4.565, 10.425], [8.438, 2.032, 12.489], [4.186, 6.772, 11.264], [2.096, 7.242, 5.224], [6.136, 8.044, 7.745], [7.091, 1.838, 5.491], [3.179, 1.657, 12.78], [9.135, 4.276, 6.84], [0.604, 6.722, 5.711], [6.324, 7.329, 6.282], [3.176, 3.6, 8.476], [0.594, 1.797, 11.731], [7.873, 7.791, 12.925], [6.956, 3.743, 11.228], [7.843, 4.937, 8.858], [9.776, 2.42, 5.346], [8.304, 5.979, 11.167], [1.667, 8.386, 9.155], [1.421, 3.504, 6.511], [3.222, 7.095, 7.547], [9.438, 3.592, 10.566], [3.409, 7.758, 6.069], [8.639, 8.682, 7.676], [8.943, 4.386, 14.856], [4.869, 7.239, 5.56], [3.757, 8.24, 10.624], [10.0, 7.893, 5.446], [8.78, 8.806, 6.028], [5.688, 10.439, 17.076], [7.026, 10.352, 8.883], [5.778, 6.902, 11.591], [2.234, 1.699, 11.498], [3.253, 6.453, 12.539], [2.469, 3.194, 10.786], [5.224, 0.85, 6.9], [3.758, 9.966, 8.585], [3.083, 0.684, 17.462], [4.08, 5.406, 10.349], [0.204, 5.249, 5.091], [0.657, 6.54, 7.329], [2.862, 9.364, 9.819], [5.748, 2.313, 6.379], [9.103, 0.996, 10.249], [6.235, 4.482, 17.364], [8.931, 9.253, 19.048], [7.88, 2.534, 22.904], [0.511, 1.672, 16.985], [5.254, 8.972, 15.67], [4.752, 4.276, 18.763], [4.87, 7.842, 18.841], [3.601, 9.46, 19.164], [6.26, 7.77, 17.323], [2.63, 6.039, 22.897], [10.096, 7.658, 18.701], [10.322, 2.537, 22.847], [9.392, 5.933, 14.486], [7.882, 6.033, 22.899], [2.624, 9.538, 22.901], [10.276, 7.79, 20.89], [9.027, 7.786, 22.476], [1.191, 7.716, 17.443], [6.44, 9.534, 21.376], [0.935, 2.573, 19.24], [9.028, 0.783, 22.479], [0.893, 6.043, 19.299], [7.553, 4.281, 21.087], [3.747, 8.23, 16.998], [0.932, 9.73, 19.033], [3.774, 0.785, 22.477], [5.026, 0.784, 20.892], [7.555, 0.782, 21.091], [2.292, 2.648, 17.371], [5.026, 7.783, 20.89], [3.774, 7.787, 22.474], [3.776, 4.286, 22.478], [9.851, 0.869, 18.599], [6.184, 9.498, 19.31], [3.626, 2.558, 18.944], [1.19, 6.039, 21.37], [7.657, 9.561, 17.499], [3.68, 6.164, 18.749], [6.44, 6.033, 21.375], [7.554, 7.786, 21.088], [5.026, 4.285, 20.894], [10.277, 0.785, 20.891], [7.293, 9.053, 15.292], [10.323, 6.038, 22.844], [2.348, 5.974, 17.136], [7.812, 0.895, 18.252], [6.062, 2.528, 19.072], [2.304, 7.79, 21.082], [2.305, 0.789, 21.085], [2.852, 2.365, 15.313], [6.439, 2.531, 21.377], [7.306, 2.642, 17.24], [1.188, 9.539, 21.371], [10.018, 8.39, 14.747], [4.785, 0.725, 18.779], [10.318, 9.539, 22.846], [1.191, 2.538, 21.373], [2.629, 2.538, 22.902], [9.467, 10.321, 16.77], [8.032, 1.805, 15.621], [8.862, 5.902, 18.713], [8.942, 2.898, 18.476], [5.065, 9.534, 22.844], [9.027, 4.283, 22.474], [5.071, 2.534, 22.85], [5.073, 6.038, 22.85], [7.875, 9.535, 22.909], [2.305, 4.288, 21.087], [1.026, 4.436, 17.206], [10.303, 4.29, 18.801], [10.277, 4.284, 20.888], [9.922, 1.355, 15.335], [5.415, 2.367, 15.796], [8.773, 7.55, 16.894], [2.401, 0.235, 10.634], [6.256, 6.125, 19.206], [3.537, 4.286, 17.114], [1.87, 8.396, 13.598], [7.084, 6.437, 15.427], [4.359, 1.852, 14.456], [0.228, 0.154, 13.939], [2.269, 9.44, 17.642], [8.397, 7.532, 14.744], [1.694, 9.714, 15.835], [7.682, 4.139, 13.82], [4.425, 7.883, 14.29], [7.375, 6.058, 17.447]]}, "structure_after_r2SCAN": {"cell_angstrom": [10.5, 10.5, 28.0], "elements": "Si Si O O O O Si Si O Si Si Si O O Si O O O O O Si Si Si O Si Si O O Si Si O Si O O O O O Si Si O O O O O O O O O O O Si O Si O O O Si O O O Si O O O O O O O O Si Si O O O O O Hf Hf Hf O O O Hf O O O O O Hf O Hf O Hf O O O O Hf O O Hf O Hf Hf Hf O O Hf Hf O Hf O O O O O Hf O O O O O Hf Hf Hf O Hf O Hf O O O O O O Hf O O O O O Hf O Hf O O O O O O O W O Ta W O O O Ta", "tags": "111011101000100000101010100111110001000011100110010010100101111001100101112111111212122221212121122212221112112222121112212121122211112222221121111111111111111", "positions_angstrom": [[0.838, 9.408, 14.191], [8.296, 0.775, 8.964], [1.782, 5.649, 9.384], [2.651, 1.291, 7.087], [4.408, 0.161, 14.446], [5.714, 2.465, 13.072], [2.868, 7.316, 13.717], [8.625, 1.405, 5.977], [8.466, 4.601, 16.236], [2.862, 2.906, 7.017], [1.826, 6.92, 8.37], [10.411, 3.842, 5.928], [7.531, 8.185, 10.086], [6.499, 3.457, 7.251], [7.624, 4.631, 7.295], [4.256, 3.054, 6.096], [7.015, 5.874, 6.471], [8.949, 10.359, 5.555], [2.345, 6.468, 14.967], [7.37, 8.236, 5.429], [7.128, 3.086, 12.678], [3.783, 0.12, 7.124], [2.86, 4.472, 9.802], [3.461, 9.398, 6.093], [7.325, 7.232, 11.42], [7.291, 8.768, 8.635], [8.755, 1.414, 7.621], [10.062, 3.387, 14.401], [9.595, 2.201, 11.35], [8.112, 4.556, 10.412], [8.426, 2.043, 12.454], [4.182, 6.767, 11.183], [2.096, 7.242, 5.224], [6.136, 8.044, 7.745], [7.091, 1.838, 5.491], [3.213, 1.67, 12.614], [9.135, 4.276, 6.84], [0.604, 6.722, 5.711], [6.324, 7.329, 6.282], [3.176, 3.6, 8.476], [0.596, 1.841, 11.636], [7.858, 7.914, 12.769], [6.942, 3.692, 11.13], [7.843, 4.937, 8.858], [9.776, 2.42, 5.346], [8.286, 5.962, 11.156], [1.646, 8.398, 9.108], [1.421, 3.504, 6.511], [3.222, 7.095, 7.547], [9.442, 3.605, 10.529], [3.409, 7.758, 6.069], [8.639, 8.682, 7.676], [8.944, 4.499, 14.648], [4.869, 7.239, 5.56], [3.756, 8.241, 10.556], [10.0, 7.893, 5.446], [8.78, 8.806, 6.028], [5.574, 10.483, 16.78], [7.026, 10.352, 8.883], [5.766, 6.88, 11.512], [2.213, 1.72, 11.402], [3.156, 6.414, 12.37], [2.44, 3.239, 10.746], [5.224, 0.85, 6.9], [3.758, 9.966, 8.585], [2.992, 0.837, 17.169], [4.114, 5.421, 10.23], [0.204, 5.249, 5.091], [0.657, 6.54, 7.329], [2.835, 9.364, 9.798], [5.748, 2.313, 6.379], [9.111, 1.011, 10.234], [6.149, 4.622, 17.031], [8.849, 9.42, 18.748], [7.814, 2.687, 22.571], [0.409, 1.791, 16.688], [5.185, 9.026, 15.375], [4.666, 4.404, 18.443], [4.788, 7.989, 18.529], [3.517, 9.6, 18.847], [6.184, 7.868, 17.021], [2.564, 6.191, 22.565], [10.03, 7.844, 18.411], [10.256, 2.69, 22.514], [9.383, 6.042, 14.271], [7.816, 6.185, 22.566], [2.557, 9.69, 22.569], [10.21, 7.942, 20.557], [8.96, 7.938, 22.144], [1.092, 7.901, 17.13], [6.374, 9.686, 21.044], [0.869, 2.746, 18.911], [8.961, 0.936, 22.146], [0.851, 6.18, 18.925], [7.487, 4.433, 20.754], [3.665, 8.349, 16.702], [0.85, 9.872, 18.719], [3.708, 0.938, 22.144], [4.96, 0.937, 20.559], [7.489, 0.934, 20.758], [2.178, 2.79, 17.112], [4.96, 7.936, 20.557], [3.708, 7.939, 22.141], [3.71, 4.439, 22.146], [9.749, 0.999, 18.31], [6.114, 9.631, 18.986], [3.548, 2.694, 18.653], [1.124, 6.191, 21.038], [7.555, 9.697, 17.195], [3.614, 6.303, 18.465], [6.374, 6.185, 21.043], [7.488, 7.938, 20.756], [4.96, 4.437, 20.561], [10.211, 0.938, 20.558], [7.229, 9.156, 15.021], [10.257, 6.19, 22.511], [2.207, 6.106, 16.934], [7.703, 1.027, 17.909], [5.986, 2.67, 18.748], [2.238, 7.942, 20.75], [2.239, 0.941, 20.753], [2.767, 2.502, 15.045], [6.373, 2.684, 21.044], [7.24, 2.785, 16.953], [1.121, 9.691, 21.039], [10.006, 8.496, 14.5], [4.697, 0.868, 18.453], [10.252, 9.691, 22.514], [1.125, 2.69, 21.041], [2.563, 2.69, 22.57], [9.381, 10.441, 16.458], [7.961, 1.957, 15.327], [8.788, 6.074, 18.445], [8.842, 2.997, 18.268], [4.999, 9.686, 22.512], [8.961, 4.435, 22.142], [5.005, 2.686, 22.518], [5.006, 6.19, 22.517], [7.809, 9.687, 22.577], [2.239, 4.44, 20.754], [0.901, 4.556, 16.885], [10.175, 4.433, 18.468], [10.211, 4.436, 20.556], [9.836, 1.435, 15.046], [5.318, 2.396, 15.705], [8.718, 7.682, 16.614], [2.347, 0.246, 10.548], [6.183, 6.251, 18.888], [3.413, 4.432, 16.836], [1.794, 8.484, 13.258], [7.043, 6.522, 15.174], [4.296, 1.923, 14.314], [0.154, 0.242, 13.625], [2.196, 9.584, 17.323], [8.393, 7.635, 14.582], [1.681, 9.849, 15.489], [7.649, 4.251, 13.647], [4.321, 7.964, 13.984], [7.29, 6.176, 17.186]]}, "run_times": ["melt and quench of 2 cells with the learned potential PET-MAD, 64 runs (159 atoms): 2,509 to 5,052 s each on 4 vCPUs (AMD EPYC, Intel Xeon).", "r²SCAN relaxation, 128 runs (159 atoms): 104 to 680 s each on 16 vCPUs (AMD EPYC, Intel Xeon).", "HSE06 single point, 4 runs (159 atoms): 399 to 726 s each on 16 vCPUs (AMD EPYC)."]}